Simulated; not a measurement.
{"formula": "Li3NbO4", "space_group": "Pmn2_1", "property": "lattice thermal conductivity", "of": {"temperature_K": 600}, "method": {"name": "the phonons' Boltzmann equation with three-phonon, four-phonon and isotope scattering, and wave-like tunnelling between branches, on forces from r²SCAN", "program": "The DFT code, phono3py 4.13 and FourPhonon 1.3, with our own scripts for the force constants", "known_error": "In our test of r²SCAN near 300 K on 7 crystals with such strongly damped phonons, it was typically a factor of 1.4 from the measured value, and mostly too low."}, "notes": ["The crystal is taken as perfectly ordered, and any mixing of its elements on one kind of site, as in a solid solution, would usually lower the conductivity, and greatly if their masses differ widely.", "The conductivity is a mean over directions, for the perfect lattice as it is at 0 K, whether or not that survives to this temperature.", "The force constants were fitted to the forces in 86 randomly displaced supercells, with Born charges found by perturbation theory with r²SCAN.", "The strongest bonds set the cubic forces' share, which says little of a loosely held atom.", "The carriers' medians are weighted by the heat that each mode carries, and that of the free path needn't be the product of the other two. These medians follow whichever modes still carry the heat, so more scattering can raise them.", "Branches are counted from the lowest at each wavevector.", "The phonons' mesh has 441 wavevectors, and a listed mode's share of the heat is that of all its equivalent wavevectors together. The modes nearest Γ also stand for the longer waves that the mesh misses, so their shares, and those of the lowest frequencies, depend on the mesh.", "Tunnelling between branches is in the conductivity, and is left out of the shares of the heat and of the medians.", "An element's sites are numbered in the order in which the structure lists them.", "Wavevectors q are in the reciprocal axes of the conventional cell.", "The remaining notes are on the crystal's structure and ground state.", "In a wide-gap oxide of Ti, V, Nb, Ta, Mo or W, the gap in r²SCAN is typically 0 to 15% below the measured edge of absorption, by our tests."], "caution": "Some of these results are doubtful; see the notes after them.", "structure": {"cell": {"a": 6.506, "b": 5.604, "c": 4.895}, "sites": [["Li", "2a", 0, 0.1857, 0], ["Li", "4b", 0.2459, 0.3394, 0.4987], ["Nb", "2a", 0, 0.8365, 0.5058], ["O", "2a", 0, 0.1538, 0.3986], ["O", "2a", 0, 0.8344, 0.8854], ["O", "4b", 0.2355, 0.6757, 0.3977]], "relaxed_in": "r²SCAN", "starting_structure": "a calculated one from the Open Quantum Materials Database"}, "values": {"conductivity_W_per_m_K": 5.8, "conductivity_by_axis_W_per_m_K": {"a": 5.7, "b": 4.6, "c": 7.1}, "isotopically_pure_conductivity_W_per_m_K": 5.8, "conductivity_in_100_nm_grains_W_per_m_K": 4.5, "conductivity_by_axis_within_one_100_nm_grain_W_per_m_K": {"a": 4.4, "b": 3.5, "c": 5.7}, "frequency_below_which_heat_is_carried_in_100_nm_grains_cm-1": {"50%": 85, "90%": 282}, "percent_of_heat_by_the_lowest_three_branches_in_100_nm_grains": 63, "lattice_thermal_diffusivity_mm2_per_s": 1.7, "isochoric_heat_capacity_MJ_per_m3_K": 3.38, "heat_carriers": {"median_free_path_nm": 21, "median_speed_km_per_s": 3.1, "median_lifetime_ps": 6.4, "percent_of_heat_capacity_that_carries_half_the_heat": 1.2}, "frequency_below_which_heat_is_carried_cm-1": {"50%": 74, "90%": 268}, "percent_of_heat_by_frequency_cm-1": {"0 to 50": 29, "50 to 100": 39, "100 to 150": 10, "150 to 200": 2, "200 to 250": 7, "250 to 300": 7, "300 to 350": 2, "over 350": 3}, "percent_of_heat_by_branch": {"1": 25, "2": 27, "3": 19, "4": 4, "5": 2, "6": 1, "7 to 48": 22}, "modes_that_carry_the_most_heat": [{"branch": 1, "at": "q = (0, 0, 1/9)", "equivalent_wavevectors": 2, "frequency_cm-1": 26, "speed_km_per_s": 3.4, "lifetime_ps": 64, "percent_of_heat": 2.6}, {"branch": 2, "at": "q = (0, 0, 1/9)", "equivalent_wavevectors": 2, "frequency_cm-1": 27, "speed_km_per_s": 3.6, "lifetime_ps": 56, "percent_of_heat": 2.6}, {"branch": 2, "at": "q = (1/7, 0, 1/9)", "equivalent_wavevectors": 4, "frequency_cm-1": 35, "speed_km_per_s": 3.3, "lifetime_ps": 29, "percent_of_heat": 2.0}, {"branch": 2, "at": "q = (1/7, 0, 0)", "equivalent_wavevectors": 2, "frequency_cm-1": 27, "speed_km_per_s": 3.7, "lifetime_ps": 40, "percent_of_heat": 1.9}, {"branch": 1, "at": "q = (1/7, 0, 0)", "equivalent_wavevectors": 2, "frequency_cm-1": 23, "speed_km_per_s": 3.2, "lifetime_ps": 53, "percent_of_heat": 1.9}, {"branch": 3, "at": "q = (1/7, 1/7, 1/9)", "equivalent_wavevectors": 8, "frequency_cm-1": 78, "speed_km_per_s": 5.2, "lifetime_ps": 5.6, "percent_of_heat": 1.7}, {"branch": 3, "at": "q = (1/7, 0, 1/9)", "equivalent_wavevectors": 4, "frequency_cm-1": 61, "speed_km_per_s": 5.6, "lifetime_ps": 8.4, "percent_of_heat": 1.6}, {"branch": 2, "at": "q = (0, 1/7, 1/9)", "equivalent_wavevectors": 4, "frequency_cm-1": 38, "speed_km_per_s": 3.4, "lifetime_ps": 22, "percent_of_heat": 1.6}], "heat_capacity_weighted_anharmonic_linewidth_percent_of_frequency": 4.5, "that_linewidth_without_four_phonon_scattering_percent": 2.4, "cubic_forces_at_classical_thermal_displacements_percent_of_harmonic": 24, "four_phonon_percent_of_heat_carrying_phonons_scattering": 11, "tunnelling_percent_of_conductivity": 10}, "ground_state": {"method": "r²SCAN", "program": "dft", "energy_above_hull_meV_per_atom": 21, "magnetic_order": "none"}, "notes_on_the_results": {"notes": ["The conductivity would be 13% higher without four-phonon scattering, and 1% lower in the relaxation-time approximation.", "Our own correction for the longest sound waves, which phono3py's mesh samples poorly, gives 11% of the conductivity.", "The grains' walls are taken to scatter every phonon. The conductivity in grains includes 0.59 W/(m K) of tunnelling, which was calculated again with the walls' scattering added to the modes' widths. The values by axis within one grain include tunnelling.", "Tunnelling isn't calculated again for the mean values without four-phonon scattering and with one isotope of each element, but is held at 0.59 W/(m K).", "By the fitted force constants, the lowest optical mode at Γ is 116 cm⁻¹, moving the atoms mostly along a, with 66% of its kinetic energy on Nb and 29% on O (24% on O3); and the lowest mode of the waves that double the cell, at q = (0, 1/2, 0), is 76 cm⁻¹, moving the atoms mostly along a, with 58% of its kinetic energy on Nb and 34% on O (18% on O3). A mode can be low because its atoms are heavy, so these shares needn't show which atom is held most loosely.", "At 600 K its phonons are strongly damped. Heat then also shifts their frequencies, which is left out, and can change the value by a third or more.", "A separate calculation of its harmonic spectrum, by frozen waves, found no imaginary mode at its own wavevectors.", "The remaining notes are on the crystal's structure and ground state.", "The crystal lies 21 meV per atom above another structure of this formula, a measured one (COD 2009724) in space group I-43m."]}, "run_times": {"this_property": ["Drawing of randomly displaced supercells: 2 s on 4 vCPUs (AMD EPYC).", "r²SCAN single point, 24 runs: from 11 s to 19 s (both of those: 48 atoms, 2×2×2 k-mesh) on 4 vCPUs (AMD EPYC), summing to 6.0 min.", "r²SCAN single point, 66 runs: from 6 s (80 atoms, 4 k-points) to 15 s (80 atoms, 2×2×2 k-mesh) on 16 vCPUs (AMD EPYC), summing to 11 min.", "r²SCAN DFPT permittivity and Born charges with their ground state (16 atoms, 48 k-points, further k-points of its own for the field's response): 10 s on 16 vCPUs (AMD EPYC).", "phono3py and FourPhonon, phonon Boltzmann transport with three-phonon scattering and randomly sampled four-phonon processes, after a fit of force constants to given forces (16 atoms, 441 three-phonon q-points): 3.5 min on 16 vCPUs (Intel Xeon).", "Together these used 4.3 vCPU-hours."]}}